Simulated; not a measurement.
{"series": "β-Hydride elimination from NiPr2 in MCl3(NiPr2), in the gas", "what_changes": "the central atom, M", "about": "These values are gathered from the members' own records, and the series may have further members that aren't given here. A pair of members is compared in the methods that have both. The methods disagree on it if two put it in opposite orders, each by more than any stated margin, and it's otherwise too close to tell if one is within that margin. Signs are counted likewise. A percentage is null where the mean size is within the margin. Agreement between methods doesn't show that they're right.", "quantities": [{"quantity": "the reaction's enthalpy at 298 K, in kJ/mol", "methods_and_checks": ["Single points, in Gaussian bases, on PBE0-D3(BJ) structures, with shared vibrational and spin–orbit terms. CCSD(T) is in a triple-zeta basis, with MP2's correction to quadruple zeta. A member may never have been made. The check that follows covers only the members that are marked as within it. On 16 measured enthalpies of reductive elimination (of H2, CH4, SiH4 or a halogen, mostly from groups 13 and 14), ωB97M-V is off by a mean of 11 kJ/mol (3.7%), and passes the marks that were set beforehand."], "members": [{"member": "ZrCl3(NiPr2)", "ωB97M-V": 216.1, "PBE0-D3(BJ)": 226.2, "r²SCAN-D4": 218.8, "ωB97M(2)": 226.2, "CCSD(T)": 225.1}, {"member": "HfCl3(NiPr2)", "ωB97M-V": 210.3, "PBE0-D3(BJ)": 218.5, "r²SCAN-D4": 212.8, "ωB97M(2)": 222.2, "CCSD(T)": 221.1}, {"member": "SiCl3(NiPr2)", "ωB97M-V": 142.0, "PBE0-D3(BJ)": 143.8, "r²SCAN-D4": 133.0, "ωB97M(2)": 140.1, "CCSD(T)": 137.8}, {"member": "GeCl3(NiPr2)", "ωB97M-V": 90.5, "PBE0-D3(BJ)": 94.0, "r²SCAN-D4": 83.8, "ωB97M(2)": 93.1, "CCSD(T)": 92.6}, {"member": "SnCl3(NiPr2)", "ωB97M-V": 78.1, "PBE0-D3(BJ)": 82.3, "r²SCAN-D4": 74.3, "ωB97M(2)": 82.2, "CCSD(T)": 82.2}], "agreement": {"margin": 4.0, "all methods": {"on_each_member's_sign": {"agree": 5, "disagree": 0}, "on_each_pair's_order": {"agree": 9, "disagree": 0, "too_close_to_tell": 1}}, "PBE0-D3(BJ) against ωB97M-V": {"on_each_member's_sign": {"agree": 5, "disagree": 0}, "on_each_pair's_order": {"agree": 10, "disagree": 0}, "mean_difference": 5.56, "mean_absolute_difference_as_percent_of_the_mean_size": 3.8, "mean_absolute_difference_in_changes_between_members_as_percent_of_their_mean_size": 5.4}, "r²SCAN-D4 against ωB97M-V": {"on_each_member's_sign": {"agree": 5, "disagree": 0}, "on_each_pair's_order": {"agree": 10, "disagree": 0}, "mean_difference": -2.86, "mean_absolute_difference_as_percent_of_the_mean_size": 3.4, "mean_absolute_difference_in_changes_between_members_as_percent_of_their_mean_size": 8.2}, "ωB97M(2) against ωB97M-V": {"on_each_member's_sign": {"agree": 5, "disagree": 0}, "on_each_pair's_order": {"agree": 9, "disagree": 0, "too_close_to_tell": 1}, "mean_difference": 5.36, "mean_absolute_difference_as_percent_of_the_mean_size": 4.2, "mean_absolute_difference_in_changes_between_members_as_percent_of_their_mean_size": 8.9}, "CCSD(T) against ωB97M-V": {"on_each_member's_sign": {"agree": 5, "disagree": 0}, "on_each_pair's_order": {"agree": 9, "disagree": 0, "too_close_to_tell": 1}, "mean_difference": 4.36, "mean_absolute_difference_as_percent_of_the_mean_size": 4.1, "mean_absolute_difference_in_changes_between_members_as_percent_of_their_mean_size": 9.3}}}, {"quantity": "the saddle point's enthalpy over the separate reactants at 298 K, in kJ/mol", "methods_and_checks": ["Single points, in Gaussian bases, on PBE0-D3(BJ) structures, with shared vibrational and spin–orbit terms. CCSD(T) is in a triple-zeta basis, with MP2's correction to quadruple zeta. A member may never have been made. The check that follows covers only the members that are marked as within it. A check on 9 measured activation energies (of β-hydride elimination from alkyls of B, Al and Ga, and of the decay of SiH4, Si2H6 and GeH4) missed its marks, as only 5 gave a saddle in PBE0. With ωB97M-V added for such saddles, 9 of the same cases give one, and ωB97M-V is off by a mean of 10 kJ/mol (6.3%), and most on Si2H6, whose saddle lies under its products. Its changes between like molecules are 83% off, and too few are clear for a verdict."], "members": [{"member": "ZrCl3(NiPr2)", "note": "In enthalpy the saddle lies below the separate products, so parting those takes more than this barrier.", "ωB97M-V": 163.2, "PBE0-D3(BJ)": 170.3, "r²SCAN-D4": 162.8, "ωB97M(2)": 171.2, "CCSD(T)": 171.0}, {"member": "HfCl3(NiPr2)", "note": "In enthalpy the saddle lies below the separate products, so parting those takes more than this barrier.", "ωB97M-V": 163.5, "PBE0-D3(BJ)": 169.7, "r²SCAN-D4": 164.4, "ωB97M(2)": 169.6, "CCSD(T)": 174.0}, {"member": "SiCl3(NiPr2)", "ωB97M-V": 273.6, "PBE0-D3(BJ)": 262.2, "r²SCAN-D4": 253.3, "ωB97M(2)": 277.8, "CCSD(T)": 280.1}, {"member": "GeCl3(NiPr2)", "ωB97M-V": 262.0, "PBE0-D3(BJ)": 250.2, "r²SCAN-D4": 237.5, "ωB97M(2)": 266.5, "CCSD(T)": 268.9}, {"member": "SnCl3(NiPr2)", "ωB97M-V": 206.7, "PBE0-D3(BJ)": 198.3, "r²SCAN-D4": 184.8, "ωB97M(2)": 210.2, "CCSD(T)": 211.8}], "agreement": {"margin": 4.0, "all methods": {"on_each_member's_sign": {"agree": 5, "disagree": 0}, "on_each_pair's_order": {"agree": 9, "disagree": 0, "too_close_to_tell": 1}}, "PBE0-D3(BJ) against ωB97M-V": {"on_each_member's_sign": {"agree": 5, "disagree": 0}, "on_each_pair's_order": {"agree": 9, "disagree": 0, "too_close_to_tell": 1}, "mean_difference": -3.66, "mean_absolute_difference_as_percent_of_the_mean_size": 4.2, "mean_absolute_difference_in_changes_between_members_as_percent_of_their_mean_size": 17.4}, "r²SCAN-D4 against ωB97M-V": {"on_each_member's_sign": {"agree": 5, "disagree": 0}, "on_each_pair's_order": {"agree": 9, "disagree": 0, "too_close_to_tell": 1}, "mean_difference": -13.2, "mean_absolute_difference_as_percent_of_the_mean_size": 6.4, "mean_absolute_difference_in_changes_between_members_as_percent_of_their_mean_size": 22.6}, "ωB97M(2) against ωB97M-V": {"on_each_member's_sign": {"agree": 5, "disagree": 0}, "on_each_pair's_order": {"agree": 9, "disagree": 0, "too_close_to_tell": 1}, "mean_difference": 5.26, "mean_absolute_difference_as_percent_of_the_mean_size": 2.5, "mean_absolute_difference_in_changes_between_members_as_percent_of_their_mean_size": 3.4}, "CCSD(T) against ωB97M-V": {"on_each_member's_sign": {"agree": 5, "disagree": 0}, "on_each_pair's_order": {"agree": 9, "disagree": 0, "too_close_to_tell": 1}, "mean_difference": 7.36, "mean_absolute_difference_as_percent_of_the_mean_size": 3.4, "mean_absolute_difference_in_changes_between_members_as_percent_of_their_mean_size": 3.8}}}]}